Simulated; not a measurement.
{"title": "A matched pair for the selective deposition of Mo: MoO₂Cl₂, with triazole as the inhibitor, on Mo(110) and on SiO₂", "precursor": "MoO₂Cl₂ [dichlorodioxomolybdenum]", "inhibitor": "triazole [1,2,4-triazole]", "co-reactant": "H₂ [hydrogen]", "series": ["Selective deposition: MoO₂Cl₂ [dichlorodioxomolybdenum], after each inhibitor, on two surfaces. The first is bare Mo(110), and the second is amorphous SiO₂ with 4.1 OH per nm²"], "method": "Plane-wave PAW DFT, on periodic slabs. Learned potentials quenched any glass and proposed the poses and paths, and r²SCAN+rVV10 refined the lowest, so it gives the structures, bond lengths and charges. The other functionals' energies are single points on those structures, with hybrids only where the slab has a gap. A lower pose or path may exist, and only a few sorts of first reaction were searched. On a layer those were up to three sorts at what is left of the surface, and one attack on the inhibitor.", "known_errors": "Such calculations failed our test of whether they predict a measured selectivity. A kinetic rule, which we fixed beforehand, turned their energies into a call of growth on one surface, on the other, or with no selectivity. It was right for 22 of 50 published cases (44%), where always saying “no selectivity” is right for 25. Of the 25 selective cases it got 6 and had 3 backwards, and it called 9 of the other 25 selective. Where all the functionals agreed it was right for 19 of 38. On 24 further cases it got 11, as does that same guess. This tests the slabs, the energies and that rule together, and says nothing of any one energy's accuracy. The simpler comparisons of rates that are given here weren't tested themselves, and neither they nor the methods' agreement should be read as a forecast of whether or where a film grows. Each surface is one small, ideal patch, which is taken to stay as it is. A rate is that of the most reactive site that was found, however scarce, so a face with few such sites can seem as reactive as one with many. Steps, grain boundaries, dirt, later reactions, the precursor's decomposition in the gas and the growth of nuclei are left out, so a ratio of first steps' rates isn't a film's selectivity. This method's transition states missed our check against measurements: r²SCAN+rVV10 put 18 of 19, mostly of small molecules on silicon and metals, lower against the gas than experiments do, and was off by 0.38 eV on average (76% of their mean size, or 3.7 decades in a rate at 250 °C), and rev-vdW-DF2 by 0.30 eV (59%). A second check judged r²SCAN+rVV10's mean errors by pass marks that we fixed beforehand. Its measurements are mostly of small molecules, and its desorptions mostly of weakly bound ones, near 200 K. The 55 free-energy barriers to desorption from metals were 22% off, mostly too high, which passes, but is no better than guessing one value for all (rev-vdW-DF2 was 30% off, mostly too low, and misses). Without Au and Ag r²SCAN+rVV10's error is 32%, which would miss. The 31 on bare oxides and graphite were 18% off, which passes (rev-vdW-DF2 was 29% off, and misses). The 20 prefactors of desorption were 1.5 decades off, mostly too high, which only just passes, but is no better than guessing one value for all. The 16 free-energy barriers to a first reaction on metals were 26% off, mostly too low, which misses (rev-vdW-DF2 was 26% off, mostly too low, and misses). The 14 free-energy barriers to a layer's decomposition on metals were 51% off, mostly too high, which misses, and is no better than guessing one value for all (rev-vdW-DF2 was 50% off, and misses). The worst was four times too high, in a perfect layer that left its fragments no free site, and 3 more layers gave no value. The 10 chances that a precursor reacts at a collision were 4.2 decades off, too high in 8, which misses, and is no better than guessing one value for all (rev-vdW-DF2 was 4.0 decades off, too high in 8, and misses). About half of those references are our estimates from the dose that saturates a face, whereas the calculation is for its best site. The 12 chances that H₂ or CH₄ reacts at a collision with a metal were 1.6 decades off, too high in 12, which passes (rev-vdW-DF2 was 1.0 decades off, too high in 10, and passes). The 43 full layers' densities were 27% off, which misses. On metals the outcome was right for 42 of 43 molecules that react on heating, and 18 of 27 that leave whole, which misses. Another 5 of its slowest cases hadn't ended. No rate was checked for a precursor of Mo, Ru or Hf, on a native oxide, or for any precursor on a layer. The SiO₂ slab isn't in its lowest form. The values here count from the slab as it was prepared, unless they say otherwise.", "definitions": "Energies are electronic ones, in eV, with no zero-point term. A binding energy, a top and a reaction energy count from the surface and the molecule apart, and are negative where they lie lower. A reaction's top is its highest saddle, or what stands in for one, and its products may lie higher still. Its barrier is that top above the whole molecule's bound state, as it's given. No barrier was searched between that state and the gas or a path's start, so the desorption barrier is taken as the binding's size. A reaction's values are those of the site where its path was followed, and its product may lie lower at another. A table of the fastest reaction's rates takes each method's own fastest at each temperature. But on a layer each reaction's way in from the gas was followed too, and gives the top where it's the harder step. A layer's loss counts from the intact layer, with any co-reactant apart. It's that of one of the better-held molecules, so a weaker one may go sooner, and the last ones later. A method that has no value for it is given r²SCAN+rVV10's in the fates. Those and the uptakes are a freshly dosed layer's, before any co-reactant. A star marks what is bound to the surface, and ·H a molecule or ligand that has taken up a hydrogen.", "rates": {"about": "Rates are by transition-state theory, from each named method's energies on r²SCAN+rVV10's structures, with a value for each temperature. The spread is the range of the methods' logarithms. rev-vdW-DF2 and optB88-vdW are close kin, so their agreement shows little. Gases are ideal, with their translation, rigid rotation, symmetry number and spin. Calculated vibrations are r²SCAN+rVV10's harmonic ones, of the whole molecule and of the surface's light atoms that it engages. A small imaginary one counts as real, and any under 50 cm⁻¹ is raised to that. Vibrations from the clean face are r²SCAN+rVV10's harmonic ones for the same sort of state without the inhibitor, so they leave out any entropy that crowding takes. Estimated vibrations come from a rule of ours, which turns a gas's rigid motions into soft vibrations and is fitted to calculated ones, so their prefactors are only typical ones. On 919 calculated states, most of them outside that fit, it misses the free energy's thermal part by 12% on average (about 13-fold in a rate at 280 °C), and by far more with bulky ligands, so it's shifted to match a like calculated state where there is one. Every site is taken to cover 0.2 nm², to match the calculated one, to ignore its neighbours and to trap each molecule that strikes it while it's empty. Desorption follows from that by detailed balance. “At once” marks a constant over kT/h, about 10¹³ s⁻¹, where this theory fails and no spread is given. A reaction's rate is how fast an unreacted site is converted for good, if that were its only reaction. A product can fall back until its by-product leaves, or until a further step uses it up, which is assumed to take a second. Only the time that a site spends unreacted is counted, so a rate can exceed that step's. A reaction with no barrier, whose product lies below the bound molecule, is taken straight from the gas, with no wait as that molecule, so its rate is an upper limit. A layer's group that leaves as a molecule counts as lost only once it's in the gas. An H atom that splits off an arriving molecule on a metal is assumed not to return. The rate includes the wait for a molecule, so it can't exceed the collisions, and methods that all reach that limit may still differ on the barrier. Tunnelling, other conformers and a weakly bound molecule's free gliding are left out, so the spread isn't the whole error. These are single steps on an ideal face, and not rates of growth.", "celsius": [250, 400, 550], "pressures_Pa": {"precursor": 10, "inhibitor": 100, "co-reactant": 100}}, "surfaces": {"Mo(110)": {"is": "bare Mo(110)", "work_function_eV": {"r²SCAN+rVV10": 4.74}}, "SiO₂": {"is": "amorphous SiO₂ with 4.1 OH per nm²", "note": "This is one patch of 1.5 nm² of one glass, whose sites differ from each other and from other patches'. It has strained small rings, and hollows about 5 Å deep.", "slab's_band_edges_from_the_vacuum_eV": {"r²SCAN+rVV10": {"highest_filled": -8.15, "lowest_empty": -1.93}, "HSE06-D3(BJ)": {"highest_filled": -9.09, "lowest_empty": -1.75}}}}, "precursor_on_the_clean_surfaces": {"Mo(110)": {"cell": "1.12 nm², 64 atoms before the gas, 3×3 k-points and 540 eV", "doubts": ["Some of these results are doubtful; see the notes after them."], "whole_molecule": {"held_by": "4 bonds between its Mo and the face's Mo, 4 bonds between its O and the face's Mo and 5 bonds between its Cl and the face's Mo", "shortest_distances_Å": {"its Mo to the face's Mo": 2.39, "its O to the face's Mo": 1.91, "its Cl to the face's Mo": 2.51}, "its_most_stretched_bond": "Mo–Cl, by 27%", "bader_charge_of_the_bound_molecule_e": -2.42, "binding_energy_eV": {"r²SCAN+rVV10": -5.06, "rev-vdW-DF2": -4.54, "optB88-vdW": -4.52, "spread": "0.54 eV (11%)"}, "vibrations": "calculated", "desorption": {"log10_prefactor_per_second_at_400_C": 17.6, "log10_rate_constant_per_second": {"r²SCAN+rVV10": [-30.1, -19.5, -12.7], "rev-vdW-DF2": [-25.1, -15.5, -9.5], "optB88-vdW": [-24.9, -15.4, -9.4], "spread": [5.2, 4.1, 3.3]}}}, "fastest_reaction_by_r²SCAN+rVV10_at_400_C": {"equation": "MoO₂Cl₂ → MoO₂Cl* + Cl*", "doubts": ["Some of these results are doubtful; see the notes after them."], "sort": "scission of its Mo–Cl bond", "bader_charge_of_the_gas's_atoms_at_its_end_e": -2.71, "reaction_energy_eV": {"r²SCAN+rVV10": -5.98, "rev-vdW-DF2": -5.35, "optB88-vdW": -5.3, "spread": "0.68 eV (11%)"}, "vibrations": "calculated", "notes_on_the_results": {"doubts": ["No barrier was found on the path to its product, so its rate is an upper limit.", "Its reaction energy is that of a lower form of the product, to which no way was calculated."]}}, "other_reactions": [{"equation": "MoO₂Cl₂ → MoOCl* + O* + Cl*, in which further bonds part too", "doubts": ["Some of these results are doubtful; see the notes after them."], "r²SCAN+rVV10": {"reaction_energy_eV": -6.15}, "notes_on_the_results": {"doubts": ["Another proposed path, which might be lower, came to nothing in DFT.", "One of its bonds parts where no saddle was located, so its saddle is that of another stage.", "Bonds other than its own changed too, and the energies include that."]}}], "notes_on_the_results": {"doubts": ["The bound molecule has a bond far longer than in the gas (Mo–Cl, by 27%), so it's only loosely called whole.", "The single point of the bound molecule has a force of 0.18 eV/Å, where the run that made its structure had 0.02. That run had no spin, and the single point has moments."]}}, "SiO₂": "It isn't given here."}, "inhibitor_on_the_clean_surfaces": {"Mo(110)": {"cell": "1.12 nm², 64 atoms before the gas, 3×3 k-points and 510 eV", "whole_molecule": {"held_by": "3 bonds between its N and the face's Mo and 5 bonds between its C and the face's Mo", "shortest_distances_Å": {"its N to the face's Mo": 2.11, "its C to the face's Mo": 2.42}, "its_most_stretched_bond": "C–N, by 11%", "bader_charge_of_the_bound_molecule_e": -1.12, "binding_energy_eV": {"r²SCAN+rVV10": -2.39, "rev-vdW-DF2": -2.12, "optB88-vdW": -2.04, "spread": "0.35 eV (15%)"}, "vibrations": "calculated", "desorption": {"log10_prefactor_per_second_at_400_C": 18.2, "log10_rate_constant_per_second": {"r²SCAN+rVV10": [-4.5, 0.6, 3.8], "rev-vdW-DF2": [-1.8, 2.7, 5.5], "optB88-vdW": [-1.0, 3.3, 6.0], "spread": [3.5, 2.7, 2.2]}}}, "fastest_reaction_by_r²SCAN+rVV10_at_400_C": {"equation": "triazole → C₂H₃N₃*, with its ring open", "doubts": ["Some of these results are doubtful; see the notes after them."], "sort": "scission of its N–N bond", "lengths_at_its_top_Å": {"N–N, parting": 1.88}, "bader_charge_of_the_gas's_atoms_at_its_end_e": -1.88, "reaction_energy_eV": {"r²SCAN+rVV10": -4.49, "rev-vdW-DF2": -4.1, "optB88-vdW": -4.04, "spread": "0.45 eV (10%)"}, "vibrations": "calculated", "log10_prefactor_per_second_at_400_C": 13.3, "notes_on_the_results": {"doubts": ["Its reaction energy is that of a lower form of the product, to which no way was calculated."]}}, "other_reactions": [{"equation": "triazole → C₂H₂N₃* + H*, by C–H scission", "doubts": ["Some of these results are doubtful; see the notes after them."], "r²SCAN+rVV10": {"reaction_energy_eV": -3.11}, "notes_on_the_results": {"doubts": ["Its reaction energy is that of a lower form of the product, to which no way was calculated."]}}]}, "SiO₂": {"cell": "1.45 nm², 101 atoms before the gas, 1×1 k-points and 540 eV", "whole_molecule": {"held_by": "2 hydrogen bonds between its N and the face's H and 1 hydrogen bond between its H and the face's O", "shortest_distances_Å": {"its N to the face's H": 1.81, "its H to the face's O": 1.92}, "bader_charge_of_the_bound_molecule_e": 0.07, "binding_energy_eV": {"r²SCAN+rVV10": -1.26, "rev-vdW-DF2": -1.18, "optB88-vdW": -1.33, "HSE06-D3(BJ)": -1.24, "ωB97M-V": -1.26, "spread": "0.15 eV (12%)"}, "vibrations": "calculated", "desorption": {"log10_prefactor_per_second_at_400_C": 17.1, "log10_rate_constant_per_second": {"r²SCAN+rVV10": [6.2, 8.6, 10.2], "rev-vdW-DF2": [6.9, 9.2, 10.7], "optB88-vdW": [5.4, 8.1, 9.7], "HSE06-D3(BJ)": [6.4, 8.8, 10.3], "ωB97M-V": [6.2, 8.6, 10.2], "spread": [1.5, 1.1, 1.0]}}}, "fastest_reaction_by_r²SCAN+rVV10_at_400_C": {"equation": "OH* + triazole → C₂H₂N₃* + H₂O", "sort": "condensation of its N–H with the face's O–H group", "lengths_at_its_top_Å": {"N–H, parting": 1.01, "Si–O, parting": 1.68, "H–O, forming": 2.32, "Si–N, forming": 2.07}, "reaction_energy_with_the_by_product_in_the_gas_eV": {"r²SCAN+rVV10": 0.5, "rev-vdW-DF2": 0.46, "optB88-vdW": 0.4, "HSE06-D3(BJ)": 0.43, "ωB97M-V": 0.46, "spread": "0.10 eV (20%)"}, "desorption_barrier_of_the_by_product_eV": {"r²SCAN+rVV10": 0.73, "rev-vdW-DF2": 0.71, "optB88-vdW": 0.74, "HSE06-D3(BJ)": 0.73, "ωB97M-V": 0.67, "spread": "0.07 eV (10%)"}, "vibrations": "calculated", "log10_prefactor_per_second_at_400_C": 11.4}, "other_reactions": [{"equation": "triazole → C₂H₂N₃* + H*, by N–H scission, opening one of the face's Si–O bonds", "r²SCAN+rVV10": {"reaction_energy_eV": -0.12}, "notes_on_the_results": {"doubts": ["At 400 °C its product mostly falls back."]}}]}}, "inhibitor_layers": {"Mo(110)": {"form": "a layer of C₂H₃N₃ from triazole, held by N–Mo and C–Mo bonds (triazole → C₂H₃N₃*)", "molecules_in_the_cell": 4, "molecules_per_nm2": 2.6, "height_Å": 2.8, "bonds_to_the_face": {"C–Mo": {"for_each_molecule": 3.2, "mean_Å": 2.44}, "N–Mo": {"for_each_molecule": 6.2, "mean_Å": 2.14}}, "share_of_the_face_hidden_from_above": 0.7, "widest_opening_from_above_Å": 2.4, "widest_opening_with_one_missing_Å": 5.6, "energy_of_adding_the_first_eV": {"r²SCAN+rVV10": -4.88, "rev-vdW-DF2": -4.53, "optB88-vdW": -4.46, "spread": "0.42 eV (9%)"}}, "SiO₂": {"form": "a layer of C₂H₂N₃ from triazole, held by N–Si bonds, in place of some of the face's OH (triazole + OH* → C₂H₂N₃* + H₂O)", "molecules_in_the_cell": 5, "molecules_per_nm2": 3.4, "height_Å": 2.0, "bonds_to_the_face": {"N–Si": {"for_each_molecule": 1.0, "mean_Å": 1.75}}, "hydrogen_bonds": {"the face's O–H to its N": {"for_each_molecule": 0.2, "mean_Å": 1.77}}, "share_of_the_face_hidden_from_above": 0.66, "widest_opening_from_above_Å": 3.5, "widest_opening_with_one_missing_Å": 3.4, "face's_protons_left_in_the_cell": {"O–H": 1}, "energy_of_adding_the_first_eV": {"r²SCAN+rVV10": 0.08, "rev-vdW-DF2": 0.05, "optB88-vdW": -0.01, "HSE06-D3(BJ)": 0.02, "ωB97M-V": 0.09, "spread": "0.10 eV"}, "loss_by_heat": {"equation": "C₂H₂N₃* + H* → triazole", "doubts": ["Some of these results are doubtful; see the notes after them."], "reaction_energy_with_the_by_product_in_the_gas_eV": {"r²SCAN+rVV10": 2.02, "rev-vdW-DF2": 1.86, "optB88-vdW": 2.08, "HSE06-D3(BJ)": 1.97, "ωB97M-V": 2.05, "spread": "0.22 eV (11%)"}, "vibrations": "calculated", "log10_rate_per_molecule_per_second": {"r²SCAN+rVV10": [-1.1, 3.0, 5.5], "rev-vdW-DF2": [0.4, 4.2, 6.5], "optB88-vdW": [-1.7, 2.6, 5.2], "HSE06-D3(BJ)": [-0.6, 3.4, 5.8], "ωB97M-V": [-1.4, 2.8, 5.3], "spread": [2.1, 1.6, 1.3]}, "notes_on_the_results": {"doubts": ["Another proposed path, which might be lower, came to nothing in DFT.", "The step C₂H₂N₃* + H* → triazole uses up a cell's 1 remaining acidic H, so by itself it can take at most 1 of its 5 molecules, and only thins the layer.", "The layer is crowded, in that its weakest molecule gains 0.6 eV less than a lone one in r²SCAN+rVV10. Any one molecule's loss can relieve that, so a fast loss may only thin the layer."]}}, "loss_by_H₂": {"equation": "C₂H₂N₃* + H₂ → triazole + H*", "doubts": ["Some of these results are doubtful; see the notes after them."], "reaction_energy_with_the_by_product_in_the_gas_eV": {"r²SCAN+rVV10": 0.73, "rev-vdW-DF2": 0.61, "optB88-vdW": 0.79, "HSE06-D3(BJ)": 0.6, "ωB97M-V": 0.78, "spread": "0.19 eV (26%)"}, "vibrations": "calculated", "log10_rate_per_molecule_per_second": {"r²SCAN+rVV10": [-9.3, -6.4, -4.7], "rev-vdW-DF2": [-8.8, -6.1, -4.4], "optB88-vdW": [-9.8, -6.8, -5.0], "HSE06-D3(BJ)": [-9.1, -6.3, -4.5], "ωB97M-V": [-11.4, -8.1, -6.0], "spread": [2.6, 2.0, 1.6]}, "notes_on_the_results": {"doubts": ["The layer is crowded, in that its weakest molecule gains 0.6 eV less than a lone one in r²SCAN+rVV10. Any one molecule's loss can relieve that, so a fast loss may only thin the layer."]}}, "notes_on_the_results": {"doubts": ["By r²SCAN+rVV10 this form wouldn't be taken up in 100 s at 100 Pa and then stay for a second, between 100 and 300 °C, so the layer may not form.", "At 200 °C, with the inhibitor at 100 Pa and what it gives off at 0.1 Pa, this layer's free energy is about 1.7 eV a cell above that of a layer of 1 molecule, by r²SCAN+rVV10 and a lone molecule's thermal terms. So it would fill only with more of the inhibitor, or less of that gas."]}}}, "precursor_on_a_full_layer": {"Mo(110)": {"cell": "1.54 nm², with 120 atoms in the slab and its layer, 2×2 k-points and a cutoff of 540 eV", "not_searched": ["No further reaction was searched, since in the learned potential the precursor reacts freely with the face itself."], "whole_molecule": {"held_by": "bonding of its Mo to an inhibitor's N, bonding of its O to the face's Mo and bonding of its Mo to the face's Mo", "shortest_distances_Å": {"its Mo to the face's Mo": 2.84, "its O to the face's Mo": 2.05, "its Mo to an inhibitor's N": 2.09}, "height_of_its_Mo_above_the_undisturbed_layer's_highest_heavy_atom_Å": 0.6, "bader_charge_of_the_bound_molecule_e": -0.89, "binding_energy_eV": {"r²SCAN+rVV10": -2.82, "rev-vdW-DF2": -2.46, "optB88-vdW": -2.56, "spread": "0.36 eV (13%)"}, "vibrations": "estimated", "desorption": {"log10_prefactor_per_second_at_400_C": 18.2, "log10_rate_constant_per_second": {"r²SCAN+rVV10": [-7.9, -2.1, 1.6], "rev-vdW-DF2": [-4.5, 0.6, 3.8], "optB88-vdW": [-5.5, -0.2, 3.2], "spread": [3.4, 2.7, 2.2]}}}, "fastest_reaction_by_r²SCAN+rVV10_at_400_C": {"equation": "MoO₂Cl₂ → MoO₂Cl* + Cl*", "doubts": ["Some of these results are doubtful; see the notes after them."], "sort": "scission of its Mo–Cl bond", "lengths_at_its_top_Å": {"Mo–Cl, parting": 3.42}, "reaction_energy_eV": {"r²SCAN+rVV10": -2.97, "rev-vdW-DF2": -2.65, "optB88-vdW": -2.66, "spread": "0.32 eV (11%)"}, "vibrations": "from the clean face and estimated", "log10_prefactor_per_second_at_400_C": 13.2, "notes_on_the_results": {"doubts": ["By r²SCAN+rVV10 at 400 °C its product mostly falls back, so its rate rests on the assumed further step, and would be higher if that is quicker."]}}}, "SiO₂": {"note": "These take the layer as given, though r²SCAN+rVV10 doesn't show it to stay at 250 or 400 or 550 °C.", "cell": "1.45 nm², with 126 atoms in the slab and its layer, 1×1 k-points and a cutoff of 540 eV", "whole_molecule": {"held_by": "bonding of its Mo to an inhibitor's N", "shortest_distances_Å": {"its Mo to an inhibitor's N": 2.28}, "height_of_its_Mo_above_the_undisturbed_layer's_highest_heavy_atom_Å": 0.0, "bader_charge_of_the_bound_molecule_e": -0.14, "binding_energy_eV": {"r²SCAN+rVV10": -1.09, "rev-vdW-DF2": -0.96, "optB88-vdW": -1.1, "HSE06-D3(BJ)": -1.15, "ωB97M-V": -1.06, "spread": "0.19 eV (17%)"}, "vibrations": "estimated", "desorption": {"log10_prefactor_per_second_at_400_C": 17.3, "log10_rate_constant_per_second": {"r²SCAN+rVV10": [8.2, 10.3, 11.5], "rev-vdW-DF2": [9.4, 11.2, 12.3], "optB88-vdW": [8.1, 10.1, 11.4], "HSE06-D3(BJ)": [7.6, 9.8, 11.2], "ωB97M-V": [8.4, 10.4, 11.7], "spread": [1.8, 1.4, 1.1]}}}, "other_reactions": [{"equation": "O–H* + MoO₂Cl₂ → O–MoO₂Cl* + HCl", "r²SCAN+rVV10": {"reaction_energy_with_the_by_product_in_the_gas_eV": 0.76}}]}}, "precursor_on_a_layer_with_one_molecule_missing": {"Mo(110)": {"cell": "1.54 nm², with 112 atoms in the slab and its layer, 2×2 k-points and a cutoff of 540 eV", "not_searched": ["No further reaction was searched, since in the learned potential the precursor reacts freely with the face itself."], "whole_molecule": {"held_by": "bonding of its Mo to the face's Mo, bonding of its O to the face's Mo and bonding of its Cl to the face's Mo", "shortest_distances_Å": {"its O to the face's Mo": 2.05, "its Mo to the face's Mo": 2.35}, "height_of_its_Mo_above_the_undisturbed_layer's_highest_heavy_atom_Å": -0.3, "bader_charge_of_the_bound_molecule_e": -2.47, "binding_energy_eV": {"r²SCAN+rVV10": -5.19, "rev-vdW-DF2": -4.64, "optB88-vdW": -4.61, "spread": "0.58 eV (11%)"}, "vibrations": "estimated", "desorption": {"log10_prefactor_per_second_at_400_C": 18.2, "log10_rate_constant_per_second": {"r²SCAN+rVV10": [-30.8, -19.9, -13.0], "rev-vdW-DF2": [-25.5, -15.7, -9.6], "optB88-vdW": [-25.2, -15.5, -9.4], "spread": [5.6, 4.4, 3.6]}}}, "fastest_reaction_by_r²SCAN+rVV10_at_400_C": {"equation": "MoO₂Cl₂ → MoO₂Cl* + Cl*", "doubts": ["Some of these results are doubtful; see the notes after them."], "sort": "scission of its Mo–Cl bond", "reaction_energy_eV": {"r²SCAN+rVV10": -5.2, "rev-vdW-DF2": -4.61, "optB88-vdW": -4.61, "spread": "0.59 eV (11%)"}, "vibrations": "from the clean face and estimated", "notes_on_the_results": {"doubts": ["No barrier was found on the path to its product, so its rate is an upper limit.", "That nothing hinders its way from the gas is the learned potential's finding alone."]}}, "other_reactions": [{"equation": "MoO₂Cl₂ → its products* (Mo–Cl parted)", "doubts": ["Some of these results are doubtful; see the notes after them."], "r²SCAN+rVV10": {"reaction_energy_eV": -5.38}, "notes_on_the_results": {"doubts": ["No barrier was found.", "That nothing hinders its way from the gas is the learned potential's finding alone."]}}]}, "SiO₂": {"note": "These take the layer as given, though r²SCAN+rVV10 doesn't show it to stay at 250 or 400 or 550 °C.", "cell": "1.45 nm², with 121 atoms in the slab and its layer, 1×1 k-points and a cutoff of 540 eV", "whole_molecule": {"held_by": "bonding of its Mo to an inhibitor's N", "shortest_distances_Å": {"its Mo to an inhibitor's N": 2.43}, "height_of_its_Mo_above_the_undisturbed_layer's_highest_heavy_atom_Å": 0.6, "bader_charge_of_the_bound_molecule_e": -0.11, "binding_energy_eV": {"r²SCAN+rVV10": -1.09, "rev-vdW-DF2": -0.92, "optB88-vdW": -1.09, "HSE06-D3(BJ)": -1.1, "ωB97M-V": -1.15, "spread": "0.23 eV (21%)"}, "vibrations": "estimated", "desorption": {"log10_prefactor_per_second_at_400_C": 17.5, "log10_rate_constant_per_second": {"r²SCAN+rVV10": [7.1, 9.4, 10.9], "rev-vdW-DF2": [8.8, 10.7, 11.9], "optB88-vdW": [7.2, 9.5, 10.9], "HSE06-D3(BJ)": [7.0, 9.4, 10.9], "ωB97M-V": [6.5, 9.0, 10.5], "spread": [2.3, 1.7, 1.4]}}}, "fastest_reaction_by_r²SCAN+rVV10_at_400_C": {"equation": "O–H* + MoO₂Cl₂ → O–MoO₂Cl* + HCl", "sort": "exchange of its Cl with the face's O–H", "lengths_at_its_top_Å": {"O–H, parting": 1.22, "H–Cl, forming": 1.53, "Mo–O, forming": 2.06}, "reaction_energy_with_the_by_product_in_the_gas_eV": {"r²SCAN+rVV10": 0.09, "rev-vdW-DF2": 0.15, "optB88-vdW": 0.03, "HSE06-D3(BJ)": 0.02, "ωB97M-V": -0.01, "spread": "0.16 eV"}, "vibrations": "calculated and estimated", "log10_prefactor_per_second_at_400_C": 13.2, "notes_on_the_results": {"doubts": ["In DFT its products didn't keep the equation's bonds while they lay together on the surface, so only their energy apart is given."]}}, "other_reactions": [{"equation": "[C₂H₂N₃]* + MoO₂Cl₂ → Cl* + [C₂H₂N₃]MoO₂Cl, where the inhibitor's group is in square brackets", "r²SCAN+rVV10": {"reaction_energy_with_the_by_product_in_the_gas_eV": 0.46}, "notes_on_the_results": {"doubts": ["In the learned potential its products didn't keep the equation's bonds while they lay together on the surface, so only their energy apart is given."]}}]}}, "comparison": {"about": "These are calculated steps on ideal slabs, and no forecast of whether or where a film grows, even where the methods agree. A rule that we built on such steps called 22 of 50 published cases of selective deposition rightly (44%), where always saying “no selectivity” gets 25. What follows comes from the same states as the rates above. The precursor's uptake is how often an empty site gains it for at least a second. Where the bound molecule stays that long, every collision is assumed to count, less any that a calculated saddle before that state turns back. Otherwise it's the collisions times the chance of its likeliest reaction that leaves its central atom there. It has a range where a product can fall back or carry that atom off, or where the whole molecule, if it ignored its neighbours, would fill most sites but leaves within a second, as the further step that uses that state up takes a second or no time. Where r²SCAN+rVV10 has a by-product leave within that second, its calculated exit is the further step, and gives no range. By our own criterion the inhibitor stays where a lone molecule takes the layer's form within 100 s at 100 Pa, and then can't return to the gas within a second. A form that loses an H to a metal, or an acidic one to a bare metallic nitride's N or a metal's adsorbed O (whose hop to the metal is assumed), stays instead unless it's over 0.2 eV uphill in free energy, with that H adsorbed or gone as H₂ at 0.1 Pa, and always where we lack the H's energy. The layer is then taken to be complete, unless heat removes one of its molecules, or takes one over the top of a scission on a metal (other than a β hydrogen's), within a second, which may only thin it, and the precursor then has no rate. Nor has it where a form that wouldn't last crosses such a top, or loses one of two fragments other than H, sooner than it returns to the gas. Otherwise, where no form stays the surface is taken to be clean, though a few molecules may still break there, and where only another form does, whose layer wasn't calculated, the precursor has no rate. A layer is full by our own cut-off on what a further molecule gains, and a missing molecule's site is as it was before the inhibitor came. Further bonds, cross-links and reactions of a molecule's leftover ligands are left out, and only a few sorts of loss were searched. A form that has given off a by-product is assumed not to return, though on a hydroxylated oxide it might, by taking a neighbouring OH's proton.", "the_inhibitor's_fate": {"Mo(110)": {"note": "These leave out its decomposition, which has no calculated rate.", "r²SCAN+rVV10": ["stays unless it decomposes", "stays unless it decomposes", "stays unless it decomposes"], "rev-vdW-DF2": ["stays unless it decomposes", "stays unless it decomposes", "stays unless it decomposes"], "optB88-vdW": ["stays unless it decomposes", "stays unless it decomposes", "stays unless it decomposes"]}, "SiO₂": {"r²SCAN+rVV10": ["reacts too slowly to stay", "reacts too slowly to stay", "is thinned by heat"], "rev-vdW-DF2": ["reacts too slowly to stay", "reacts too slowly to stay", "reacts too slowly to stay"], "optB88-vdW": ["reacts too slowly to stay", "is thinned by heat", "is thinned by heat"], "HSE06-D3(BJ)": ["reacts too slowly to stay", "reacts too slowly to stay", "reacts too slowly to stay"], "ωB97M-V": ["reacts too slowly to stay", "reacts too slowly to stay", "reacts too slowly to stay"]}}, "at_400_C": {"the inhibitor": "By r²SCAN+rVV10, on Mo(110) the inhibitor stays unless it decomposes, and on SiO₂ it reacts too slowly to stay. On Mo(110) one more molecule would still lower the free energy, by about 0.6 eV, so a real layer may be denser, and may block better. On Mo(110) no rate is given for the layer's loss by heat or H₂. On SiO₂ the inhibitor would react in about 10^2.3 s, so a longer dose or a slightly lower barrier would leave some of it. By optB88-vdW, on SiO₂ it is thinned by heat. The film's own surface is like Mo(110), so in this model further doses of the inhibitor would fare on the film as they do there."}}, "run_times": {"about": "Measured hours of all the calculations that this pair draws on, most of which other records share. A card is a GPU.", "programs": ["dft", "dft", "PET-MAD-S 1.6.0", "simple-dftd3 1.7"], "r²SCAN+rVV10": {"core_hours": 685.46}, "rev-vdW-DF2": {"core_hours": 81.84}, "optB88-vdW": {"core_hours": 85.08}, "HSE06-D3(BJ)": {"core_hours": 45.36, "card_hours": 0.06}, "ωB97M-V": {"core_hours": 136.11, "card_hours": 0.12}, "searches, and other runs": {"core_hours": 344.74, "card_hours": 0.25}}}